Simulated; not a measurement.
{"formula": "CaZrZn2", "space_group": "P4/mmm", "property": "orbital make-up of the electronic states", "method": {"name": "r²SCAN, with Löwdin's projections of the states", "program": "our DFT code", "known_error": "In our tests on 61 crystals, our DFT code and VASP agreed within 0.05 eV on a centre and 1 point on a share nine times in ten, but another choice of orbitals often changes a share by 10 to 60% of itself, and typically moves a centre by 0.1 eV, or by 0.3 for an early metal's d and 0.7 for a metal's p."}, "notes": ["Our DFT code projects the states on free atoms' orbitals, made orthogonal by Löwdin's method, and our own script averages over energy, so counts and shares are approximate.", "A shell's centre is the mean energy of the middle 80% of its filled states, over all its element's atoms, and its marks are the means around their 10% and 90% points. Its count includes its share of the bonds, so a formally empty shell has one too.", "In our tests against measurement (in arXiv:1505.05245 and arXiv:2007.11150), r²SCAN put the d states of Zn and Cd 1.6 to 3.2 eV too high.", "Energies are from the Fermi level, and states are counted down to −17 eV. A shell may have gaps between its marks, so its centre is a mean and needn't be a level. Weight in a distant band can pull a mark far out, and the centre too.", "Densities of states are of both spins, and are converged to about 5%, except beside narrow peaks and in dips. Those at the Fermi level are averaged over about 0.1 eV, so beside a steep edge they take in its tail.", "The rest of the states lies in shells that aren't named, such as most elements' outer s, or in no orbital, as between the atoms. Most metals' empty p shells aren't projected on, so their neighbours' counts and shares take in part of that weight.", "The empty d shell of Ca is projected on for the shares, and not for the counts.", "The d shell of Ca is wide enough to take in part of the neighbours' states, so its weight at the Fermi level can be too high."], "structure": {"cell": {"a": 3.458, "c": 6.994}, "sites": [["Ca", "1a", 0, 0, 0], ["Zr", "1b", 0, 0, 0.5], ["Zn", "2h", 0.5, 0.5, 0.2879]], "relaxed_in": "r²SCAN", "starting_structure": "a calculated one from the Alexandria database"}, "values": {"filled_shells": {"Zr 4d": {"electrons_per_atom": 3.7, "centre_eV": -1.79, "lower_mark_eV": -4.9, "upper_mark_eV": -0.5}, "Zn 3d": {"electrons_per_atom": 9.9, "centre_eV": -7.33, "lower_mark_eV": -7.5, "upper_mark_eV": -7.2}}, "states_at_the_fermi_level_per_eV_per_atom": 0.41, "mean_states_per_eV_per_atom_in_ranges_from_the_fermi_level": {"−1.5 to 0 eV": 0.65, "−0.3 to 0 eV": 0.39, "0 to 0.3 eV": 0.58, "0 to 1.5 eV": 0.67}, "shares_at_the_fermi_level_percent": {"Zr 4d": 48, "Ca 3d": 22, "Zn 3d": 1, "the rest": 29}, "states_at_the_fermi_level_per_eV_per_atom_of_its_element": {"Ca 3d": 0.36, "Zr 4d": 0.79, "Zn 3d": 0.009}}, "ground_state": {"method": "r²SCAN", "program": "our DFT code", "energy_above_hull_meV_per_atom": 50, "magnetic_order": "none"}, "notes_on_the_results": {"notes": ["Within 1.5 eV of the Fermi level the density of states, per eV and atom and averaged over about 0.1 eV, is highest (1.08) at +0.35 eV. It stays above half of that from +0.12 to +0.53 eV. Within 1.5 eV of the Fermi level it is lowest (0.38) at −0.15 eV."]}, "run_times": {"this_property": ["Our DFT code, r²SCAN single point with density of states, 2 runs (4 atoms, 500 k-points, 3,610-point k-mesh for the density of states): 18 to 19 s each on 4 vCPUs (AMD EPYC).", "Of these, the runs added for the analysis of the shells (methods run: r²SCAN) used 72 vCPU-seconds.", "Of these, the runs added for the analysis of the Fermi level (methods run: r²SCAN) used 76 vCPU-seconds.", "A calculation may also rest on runs that weren't added for it."]}}